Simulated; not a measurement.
{"series": "Al through openings in graphene", "what_changes": "the opening", "about": "These values are gathered from the members' own records, and the series may have further members that aren't given here. A pair of members is compared in the methods that have both. The methods disagree on it if two put it in opposite orders, each by more than any stated margin, and it's otherwise too close to tell if one is within that margin. Signs are counted likewise. A percentage is null where the mean size is within the margin. Agreement between methods doesn't show that they're right.", "quantities": [{"quantity": "the barrier for one neutral atom to pass through, from where it lands on the upper face (0 where it falls into the opening; a low one can hide a deep trap, as it leaves out the energy to get away), in eV", "methods_and_checks": ["Plane-wave PAW DFT in our DFT code, on a neutral, free-standing sheet. r²SCAN+rVV10 (in TaS₂ and NbS₂, rev-vdW-DF2) relaxed the minima and paths, which the learned potential PET-MAD-S 1.6 proposed, and the other functionals are single points at its structures. The barriers are unchecked, as we found no measured one for a metal's passage through a known opening. Against related measurements, mostly on supported sheets or bulk crystals, r²SCAN+rVV10 missed two of our marks. Taking a top under the free atom's energy plus 0.3 eV as passable, it gave 4 of 5 reported outcomes (3 of them inferred with DFT's help), but not the only one that was blocked, Au at bilayer silica. For K on graphene it gave a binding 46% (0.46 eV) stronger, and a height just over 7% lower, than those on graphite, against marks of 25% and 7%. It met our marks on 6 bond lengths in graphene's holes (1.2% off on average; 4 are EXAFS fits of N-doped carbon powders) and on adatoms' sites and magnetism (5 of 6 right, but not Co's site). The search can miss a lower path or minimum. A second one, with other random starts and twice the effort, moved 5 of 58 random cases' barriers by over 0.1 eV: one down by 0.4 eV (53%), and four up by 8 to 14%. Another learned potential led DFT to a barrier over 0.1 eV lower in 2 of 27 (by 4 to 5%), and to such a deeper minimum in 1 of 28 (by 7% of its binding). Cells about twice as large moved 10 barriers by 0.05 eV on average (1.5% of their mean, but 45% of the smallest), and their binding energies by up to 7%, though the cases that depend most on the k-mesh weren't among them. In 4 cases VASP, on the same structures, differed by up to 0.02 eV in the barrier (at most 8%) and up to 0.13 eV in the binding energy (29% of that one)."], "members": [{"member": "a 21.8° tilt boundary of pentagons and heptagons", "r²SCAN+rVV10": 5.22, "HSE06+rVV10": 5.64, "rev-vdW-DF2": 5.38, "RPBE": 5.15}, {"member": "a Stone–Wales defect", "r²SCAN+rVV10": 4.12, "HSE06+rVV10": 4.57, "rev-vdW-DF2": 4.34, "RPBE": 4.42}, {"member": "no defect", "note": "The finer k-mesh moved r²SCAN+rVV10's binding energy from 0.87 to 1.07 eV, so it probably depends on the cell's size too.", "r²SCAN+rVV10": 8.5, "HSE06+rVV10": 9.14, "rev-vdW-DF2": 8.41, "RPBE": 8.01}, {"member": "a single C vacancy", "note": "In r²SCAN+rVV10 the opening holds the atom 4.5 eV more tightly than the perfect sheet does, so getting away costs more than passing.", "r²SCAN+rVV10": 1.38, "HSE06+rVV10": 1.24, "rev-vdW-DF2": 1.6, "RPBE": 1.74}, {"member": "a single C vacancy whose 3 rim atoms are replaced by N", "note": "In r²SCAN+rVV10 the opening holds the atom 4.8 eV more tightly than the perfect sheet does, so getting away costs more than passing.", "r²SCAN+rVV10": 1.87, "HSE06+rVV10": 1.79, "rev-vdW-DF2": 1.93, "RPBE": 2.07}, {"member": "a divacancy", "note": "A trap lies on the path, out of which the atom has to climb about 3.7 eV in r²SCAN+rVV10, more than the barrier from above. In r²SCAN+rVV10 the opening holds the atom 4.7 eV more tightly than the perfect sheet does, so getting away costs more than passing.", "r²SCAN+rVV10": 0.27, "HSE06+rVV10": 0.47, "rev-vdW-DF2": 0.44, "RPBE": 0.5}, {"member": "a divacancy rebuilt as three pentagons and three heptagons", "r²SCAN+rVV10": 3.98, "HSE06+rVV10": 4.29, "rev-vdW-DF2": 4.33, "RPBE": 4.45}, {"member": "a divacancy whose 4 rim atoms are replaced by N", "note": "From above the atom relaxes as far as it does from below, so no barrier was found on the way in. What holds it back is the depth of its minimum. In r²SCAN+rVV10 the opening holds the atom 7.1 eV more tightly than the perfect sheet does, so getting away costs more than passing.", "r²SCAN+rVV10": 0.0}, {"member": "a divacancy whose 4 rim atoms are replaced by O", "note": "A trap lies on the path, out of which the atom has to climb about 1.3 eV in r²SCAN+rVV10, more than the barrier from above.", "r²SCAN+rVV10": 0.97, "HSE06+rVV10": 1.13, "rev-vdW-DF2": 1.01, "RPBE": 0.86}, {"member": "a divacancy whose 4 rim atoms each carry one H", "r²SCAN+rVV10": 1.55, "HSE06+rVV10": 1.77, "rev-vdW-DF2": 1.74, "RPBE": 1.57}, {"member": "a trivacancy", "note": "In r²SCAN+rVV10 the opening holds the atom 5.3 eV more tightly than the perfect sheet does, so getting away costs more than passing.", "r²SCAN+rVV10": 0.1, "HSE06+rVV10": 0.04, "rev-vdW-DF2": 0.18, "RPBE": 0.27}, {"member": "a four-atom hole (one C and its three neighbours)", "note": "In r²SCAN+rVV10 the opening holds the atom 1.7 eV more tightly than the perfect sheet does, so getting away costs more than passing.", "r²SCAN+rVV10": 0.69, "HSE06+rVV10": 0.98, "rev-vdW-DF2": 0.86, "RPBE": 1.0}, {"member": "a four-atom hole (one C and its three neighbours) whose 6 rim atoms each carry one H", "r²SCAN+rVV10": 1.22, "HSE06+rVV10": 1.3, "rev-vdW-DF2": 1.34, "RPBE": 1.28}, {"member": "a six-atom hole (one ring)", "note": "From above the atom relaxes as far as it does from below, so no barrier was found on the way in. What holds it back is the depth of its minimum. In r²SCAN+rVV10 the opening holds the atom 5.4 eV more tightly than the perfect sheet does, so getting away costs more than passing.", "r²SCAN+rVV10": 0.0}, {"member": "a six-atom hole (one ring) whose 6 rim atoms are replaced by N", "note": "From above the atom relaxes as far as it does from below, so no barrier was found on the way in. What holds it back is the depth of its minimum. In r²SCAN+rVV10 the opening holds the atom 3.4 eV more tightly than the perfect sheet does, so getting away costs more than passing.", "r²SCAN+rVV10": 0.0}, {"member": "a six-atom hole (one ring) whose 6 rim atoms are replaced by O", "note": "From above the atom relaxes as far as it does from below, so no barrier was found on the way in. What holds it back is the depth of its minimum.", "r²SCAN+rVV10": 0.0}, {"member": "a six-atom hole (one ring) whose 6 rim atoms each carry one F", "note": "A trap lies on the path, out of which the atom has to climb about 5.5 eV in r²SCAN+rVV10, more than the barrier from above.", "r²SCAN+rVV10": 0.37, "HSE06+rVV10": 0.65, "rev-vdW-DF2": 0.5, "RPBE": 0.56}, {"member": "a six-atom hole (one ring) whose 6 rim atoms each carry one H", "r²SCAN+rVV10": 1.54, "HSE06+rVV10": 1.63, "rev-vdW-DF2": 1.69, "RPBE": 1.65}], "agreement": {"margin": 0.1, "all methods": {"on_each_member's_sign": {"agree": 13, "disagree": 0, "too_close_to_tell": 1}, "on_each_pair's_order": {"agree": 83, "disagree": 2, "too_close_to_tell": 6}}, "HSE06+rVV10 against r²SCAN+rVV10": {"on_each_member's_sign": {"agree": 13, "disagree": 0, "too_close_to_tell": 1}, "on_each_pair's_order": {"agree": 87, "disagree": 0, "too_close_to_tell": 4}, "mean_difference": 0.204, "mean_absolute_difference_as_percent_of_the_mean_size": 10.8, "mean_absolute_difference_in_changes_between_members_as_percent_of_their_mean_size": 10.3}, "rev-vdW-DF2 against r²SCAN+rVV10": {"on_each_member's_sign": {"agree": 13, "disagree": 0, "too_close_to_tell": 1}, "on_each_pair's_order": {"agree": 87, "disagree": 0, "too_close_to_tell": 4}, "mean_difference": 0.141, "mean_absolute_difference_as_percent_of_the_mean_size": 6.8, "mean_absolute_difference_in_changes_between_members_as_percent_of_their_mean_size": 4.6}, "RPBE against r²SCAN+rVV10": {"on_each_member's_sign": {"agree": 13, "disagree": 0, "too_close_to_tell": 1}, "on_each_pair's_order": {"agree": 85, "disagree": 2, "too_close_to_tell": 4}, "mean_difference": 0.125, "mean_absolute_difference_as_percent_of_the_mean_size": 9.7, "mean_absolute_difference_in_changes_between_members_as_percent_of_their_mean_size": 10.7}}}, {"quantity": "the atom's binding energy in the deepest minimum that was found at the opening with the sheet's atoms in their places, from the free atom (positive where it binds), in eV", "methods_and_checks": ["Plane-wave PAW DFT in our DFT code, on a neutral, free-standing sheet. r²SCAN+rVV10 (in TaS₂ and NbS₂, rev-vdW-DF2) relaxed the minima and paths, which the learned potential PET-MAD-S 1.6 proposed, and the other functionals are single points at its structures. The barriers are unchecked, as we found no measured one for a metal's passage through a known opening. Against related measurements, mostly on supported sheets or bulk crystals, r²SCAN+rVV10 missed two of our marks. Taking a top under the free atom's energy plus 0.3 eV as passable, it gave 4 of 5 reported outcomes (3 of them inferred with DFT's help), but not the only one that was blocked, Au at bilayer silica. For K on graphene it gave a binding 46% (0.46 eV) stronger, and a height just over 7% lower, than those on graphite, against marks of 25% and 7%. It met our marks on 6 bond lengths in graphene's holes (1.2% off on average; 4 are EXAFS fits of N-doped carbon powders) and on adatoms' sites and magnetism (5 of 6 right, but not Co's site). The search can miss a lower path or minimum. A second one, with other random starts and twice the effort, moved 5 of 58 random cases' barriers by over 0.1 eV: one down by 0.4 eV (53%), and four up by 8 to 14%. Another learned potential led DFT to a barrier over 0.1 eV lower in 2 of 27 (by 4 to 5%), and to such a deeper minimum in 1 of 28 (by 7% of its binding). Cells about twice as large moved 10 barriers by 0.05 eV on average (1.5% of their mean, but 45% of the smallest), and their binding energies by up to 7%, though the cases that depend most on the k-mesh weren't among them. In 4 cases VASP, on the same structures, differed by up to 0.02 eV in the barrier (at most 8%) and up to 0.13 eV in the binding energy (29% of that one)."], "members": [{"member": "a 21.8° tilt boundary of pentagons and heptagons", "r²SCAN+rVV10": 1.84, "HSE06+rVV10": 1.95, "rev-vdW-DF2": 1.84, "RPBE": 1.39}, {"member": "a Stone–Wales defect", "r²SCAN+rVV10": 1.71, "HSE06+rVV10": 1.81, "rev-vdW-DF2": 1.72, "RPBE": 1.22}, {"member": "no defect", "note": "The finer k-mesh moved r²SCAN+rVV10's binding energy from 0.87 to 1.07 eV, so it probably depends on the cell's size too.", "r²SCAN+rVV10": 1.07, "HSE06+rVV10": 1.14, "rev-vdW-DF2": 1.14, "RPBE": 0.65}, {"member": "a single C vacancy", "r²SCAN+rVV10": 5.59, "HSE06+rVV10": 5.71, "rev-vdW-DF2": 5.41, "RPBE": 4.9}, {"member": "a single C vacancy whose 3 rim atoms are replaced by N", "r²SCAN+rVV10": 5.87, "HSE06+rVV10": 5.77, "rev-vdW-DF2": 5.46, "RPBE": 4.78}, {"member": "a divacancy", "r²SCAN+rVV10": 5.77, "HSE06+rVV10": 5.74, "rev-vdW-DF2": 4.9, "RPBE": 4.13}, {"member": "a divacancy rebuilt as three pentagons and three heptagons", "r²SCAN+rVV10": 2.61, "HSE06+rVV10": 2.82, "rev-vdW-DF2": 2.53, "RPBE": 2.07}, {"member": "a divacancy whose 4 rim atoms are replaced by N", "r²SCAN+rVV10": 8.15, "HSE06+rVV10": 8.02, "rev-vdW-DF2": 7.66, "RPBE": 6.84}, {"member": "a divacancy whose 4 rim atoms are replaced by N and O in turn", "r²SCAN+rVV10": 3.89, "HSE06+rVV10": 3.72, "rev-vdW-DF2": 3.45, "RPBE": 2.69}, {"member": "a divacancy whose 4 rim atoms are replaced by O", "note": "In its deepest minimum the guest has opened a bond of the sheet, and pushed one O 2.0 Å from its site. That minimum still counts, as each atom keeps at least half of its bonds.", "r²SCAN+rVV10": 1.93, "HSE06+rVV10": 1.66, "rev-vdW-DF2": 1.62, "RPBE": 1.16}, {"member": "a divacancy whose 4 rim atoms each carry one H", "r²SCAN+rVV10": 1.33, "HSE06+rVV10": 1.41, "rev-vdW-DF2": 1.29, "RPBE": 0.75}, {"member": "a trivacancy", "r²SCAN+rVV10": 6.39, "HSE06+rVV10": 6.56, "rev-vdW-DF2": 5.81, "RPBE": 5.06}, {"member": "a four-atom hole (one C and its three neighbours)", "r²SCAN+rVV10": 2.77, "HSE06+rVV10": 2.77, "rev-vdW-DF2": 1.77, "RPBE": 1.0}, {"member": "a four-atom hole (one C and its three neighbours) whose 6 rim atoms each carry one H", "r²SCAN+rVV10": 1.95, "HSE06+rVV10": 2.08, "rev-vdW-DF2": 2.05, "RPBE": 1.55}, {"member": "a six-atom hole (one ring)", "r²SCAN+rVV10": 6.48, "HSE06+rVV10": 6.68, "rev-vdW-DF2": 6.82, "RPBE": 6.26}, {"member": "a six-atom hole (one ring) whose 6 rim atoms are replaced by N", "r²SCAN+rVV10": 4.48, "HSE06+rVV10": 4.21, "rev-vdW-DF2": 4.22, "RPBE": 3.58}, {"member": "a six-atom hole (one ring) whose 6 rim atoms are replaced by O", "r²SCAN+rVV10": 0.97, "HSE06+rVV10": 0.97, "rev-vdW-DF2": 1.13, "RPBE": 0.44}, {"member": "a six-atom hole (one ring) whose 6 rim atoms each carry one F", "note": "In r²SCAN+rVV10 a minimum with an atom of the sheet out of its place lies 5.09 eV deeper.", "r²SCAN+rVV10": 1.03, "HSE06+rVV10": 1.0, "rev-vdW-DF2": 1.07, "RPBE": 0.53}, {"member": "a six-atom hole (one ring) whose 6 rim atoms each carry one H", "r²SCAN+rVV10": 1.33, "HSE06+rVV10": 1.3, "rev-vdW-DF2": 1.31, "RPBE": 0.89}], "agreement": {"margin": 0.1, "all methods": {"on_each_member's_sign": {"agree": 19, "disagree": 0}, "on_each_pair's_order": {"agree": 154, "disagree": 9, "too_close_to_tell": 8}}, "HSE06+rVV10 against r²SCAN+rVV10": {"on_each_member's_sign": {"agree": 19, "disagree": 0}, "on_each_pair's_order": {"agree": 159, "disagree": 1, "too_close_to_tell": 11}, "mean_difference": 0.00842, "mean_absolute_difference_as_percent_of_the_mean_size": 3.4, "mean_absolute_difference_in_changes_between_members_as_percent_of_their_mean_size": 6.4}, "rev-vdW-DF2 against r²SCAN+rVV10": {"on_each_member's_sign": {"agree": 19, "disagree": 0}, "on_each_pair's_order": {"agree": 156, "disagree": 3, "too_close_to_tell": 12}, "mean_difference": -0.208, "mean_absolute_difference_as_percent_of_the_mean_size": 8.3, "mean_absolute_difference_in_changes_between_members_as_percent_of_their_mean_size": 15.3}, "RPBE against r²SCAN+rVV10": {"on_each_member's_sign": {"agree": 19, "disagree": 0}, "on_each_pair's_order": {"agree": 154, "disagree": 7, "too_close_to_tell": 10}, "mean_difference": -0.804, "mean_absolute_difference_as_percent_of_the_mean_size": 23.4, "mean_absolute_difference_in_changes_between_members_as_percent_of_their_mean_size": 19.5}}}]}